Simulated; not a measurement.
{"formula": "SnS", "space_group": "P2_12_12_1", "property": "orbital make-up of the electronic states", "method": {"name": "r²SCAN+rVV10, with Löwdin's projections of the states", "program": "our DFT code", "known_error": "In our tests on 61 crystals, our DFT code and VASP agreed within 0.05 eV on a centre and 1 point on a share nine times in ten, but another choice of orbitals often changes a share by 10 to 60% of itself, and typically moves a centre by 0.1 eV, or by 0.3 for an early metal's d and 0.7 for a metal's p."}, "notes": ["Our DFT code projects the states on free atoms' orbitals, made orthogonal by Löwdin's method, and our own script averages over energy, so counts and shares are approximate.", "A shell's centre is the mean energy of the middle 80% of its filled states, over all its element's atoms, and its marks are the means around their 10% and 90% points. Its count includes its share of the bonds, so a formally empty shell has one too.", "Energies are from the valence-band top, and states are counted down to −17 eV. A shell may have gaps between its marks, so its centre is a mean and needn't be a level. Weight in a distant band can pull a mark far out, and the centre too.", "The shares of the highest filled and the lowest empty state are means over any states that are degenerate with them. Those within 0.3 eV can differ, since a flatter band nearby can outweigh that state.", "The rest of the states lies in shells that aren't named, such as most elements' outer s, or in no orbital, as between the atoms.", "These states are calculated without spin–orbit coupling, which would split Sn 5p.", "The remaining notes are on the crystal's structure and ground state.", "The gap in r²SCAN+rVV10 is typically 20 to 30% too narrow, by our tests."], "values": {"filled_shells": {"Sn 5s": {"electrons_per_atom": 1.8, "centre_eV": -5.43, "lower_mark_eV": -9.5, "upper_mark_eV": -0.7}, "Sn 5p": {"electrons_per_atom": 1.8, "centre_eV": null, "lower_mark_eV": null, "upper_mark_eV": -0.9}, "S 3p": {"electrons_per_atom": 4.6, "centre_eV": -2.89, "lower_mark_eV": -6.3, "upper_mark_eV": -0.8}}, "shares_within_0.3_eV_of_the_valence_band_top_percent": {"S 3p": 54, "Sn 5s": 26, "Sn 5p": 18, "the rest": 2}, "shares_within_0.3_eV_of_the_conduction_band_bottom_percent": {"Sn 5p": 64, "S 3p": 13, "Sn 5s": 7, "the rest": 17}, "shares_of_the_highest_filled_state_percent": {"S 3p": 51, "Sn 5s": 27, "Sn 5p": 20, "the rest": 2}, "shares_of_the_lowest_empty_state_percent": {"Sn 5p": 67, "S 3p": 9, "Sn 5s": 5, "the rest": 19}}, "structure": {"cell": {"a": 5.95, "b": 6.033, "c": 11.292}, "sites": [["Sn", "4a", 0.2139, 0.0031, 0.0282], ["Sn", "4a", 0.2376, 0.4336, 0.7246], ["S", "4a", 0.146, 0.405, 0.9539], ["S", "4a", 0.163, 0.1452, 0.2512]], "relaxed_in": "r²SCAN+rVV10", "starting_structure": "a calculated one from the Alexandria database"}, "ground_state": {"method": "r²SCAN+rVV10", "program": "our DFT code", "energy_above_hull_meV_per_atom": 24, "magnetic_order": "none"}, "notes_on_the_results": {"notes": ["Part of Sn 5p lies far down, among the s bands, which pull its lower mark down to −12.5 eV, and can pull its centre too, which comes out at −4.00 eV, so neither is given as a value.", "The remaining notes are on the crystal's structure and ground state.", "The crystal lies 24 meV per atom above another structure of this formula, a measured one (COD 8104281) in space group Pnma."]}, "run_times": {"this_property": ["Our DFT code, r²SCAN+rVV10 single point with density of states (16 atoms, 60 k-points, 450-point k-mesh for the density of states): 44 s on 16 vCPUs (AMD EPYC)."]}}